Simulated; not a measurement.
{"formula": "Sr2Bi2O5", "space_group": "Pnma", "property": "Seebeck coefficient against doping and temperature", "of": {"carriers": "electrons"}, "method": {"name": "Boltzmann equation at a constant relaxation time, on r²SCAN's bands with spin–orbit coupling", "program": "The DFT code and BoltzTraP2 26.3.1", "known_error": "In our only tests with gaps over 1 eV in r²SCAN, on three oxides and TiCoSb, whose gaps reach 2.2 eV, it fell short of all 14 measured coefficients, typically by a third. Our checks add no k-points between the lines that a note describes, so a value can occasionally be off by several times what they show, above all where many bands cross near an edge, as in a supercell."}, "notes": ["Each mass is that of one parabolic band with as many electrons and the same conductivity or Seebeck coefficient.", "While one sign of carrier conducts, the coefficient depends on how the relaxation time changes with energy, and not on its length. The second set of values has scattering in proportion to the density of states, which in doped crystals missed measurements by more, nearly always falling short, and sometimes had the wrong sign.", "The highest power factor is sought among the dopings of 10¹⁷ to 10²¹ per cm³ that give the coefficient the carriers' own sign, and leave the Fermi level within 0.5 eV of the gap.", "Doping only moves the Fermi level in the static crystal's bands, which is crude at 10²¹ per cm³. Phonon drag and polarons are left out, and whether the crystal can be so doped or so heated isn't calculated."], "caution": "Some of these results are doubtful; see the notes after them.", "values": {"net_doping_per_cm3": [1e+18, 1e+19, 1e+20, 1e+21], "seebeck_coefficient_microvolt_per_K": {"300 K": [-595, -398, -211, -56], "600 K": [-680, -482, -286, -103], "900 K": [-721, -523, -325, -134]}, "seebeck_coefficient_with_scattering_by_density_of_states_microvolt_per_K": {"300 K": [-533, -337, -159, -63], "600 K": [-646, -449, -258, -92], "900 K": [-699, -501, -306, -123]}, "seebeck_coefficient_by_axis_microvolt_per_K": {"a": {"300 K": [-542, -344, -150, 31], "600 K": [-598, -399, -200, 5], "900 K": [-628, -429, -229, -24]}, "b": {"300 K": [-558, -361, -170, -9], "600 K": [-622, -424, -226, -43], "900 K": [-656, -457, -259, -64]}, "c": {"300 K": [-602, -405, -218, -58], "600 K": [-686, -488, -292, -106], "900 K": [-726, -528, -330, -137]}}, "conductivity_over_relaxation_time_1e18_per_ohm_m_s": {"300 K": [0.042, 0.42, 4.1, 37], "600 K": [0.039, 0.39, 3.9, 36], "900 K": [0.037, 0.37, 3.7, 35]}, "conductivity_over_relaxation_time_by_axis_1e18_per_ohm_m_s": {"a": {"300 K": [0.0044, 0.043, 0.37, 0.81], "600 K": [0.0023, 0.023, 0.21, 0.72], "900 K": [0.0015, 0.014, 0.13, 0.6]}, "b": {"300 K": [0.013, 0.13, 1.2, 4.1], "600 K": [0.0081, 0.081, 0.75, 3.9], "900 K": [0.0058, 0.057, 0.54, 3.3]}, "c": {"300 K": [0.11, 1.1, 11, 100], "600 K": [0.11, 1.1, 11, 100], "900 K": [0.1, 1.0, 10, 100]}}, "fermi_level_above_the_conduction_band_bottom_eV": {"300 K": [-0.11, -0.05, 0.02, 0.15], "600 K": [-0.28, -0.16, -0.04, 0.15], "900 K": [-0.47, -0.29, -0.11, 0.13]}, "conductivity_mass_in_electron_masses": {"300 K": [0.67, 0.67, 0.68, 0.77], "600 K": [0.72, 0.72, 0.73, 0.78], "900 K": [0.76, 0.76, 0.76, 0.8]}, "seebeck_mass_in_electron_masses": {"300 K": [2.2, 2.2, 2.3, 1.9], "600 K": [2.1, 2.1, 2.1, 1.9], "900 K": [1.9, 1.9, 1.9, 1.7]}, "highest_power_factor_over_relaxation_time_1e10_W_per_m_K2_s": {"300 K": 21, "600 K": 45, "900 K": 66}, "doping_at_that_power_factor_per_cm3": {"300 K": 3e+20, "600 K": 4e+20, "900 K": 7e+20}, "seebeck_coefficient_at_that_power_factor_microvolt_per_K": {"300 K": -143, "600 K": -164, "900 K": -168}, "gap_of_these_bands_eV": 2.62}, "structure": {"cell": {"a": 14.389, "b": 6.184, "c": 7.671}, "sites": [["Sr", "4c", 0.0533, 0.25, 0.1233], ["Sr", "4c", 0.0661, 0.25, 0.6267], ["Bi", "4c", 0.3089, 0.25, 0.3691], ["Bi", "4c", 0.3162, 0.25, 0.8837], ["O", "4c", 0.2582, 0.25, 0.6283], ["O", "8d", 0.0863, 0.5102, 0.3674], ["O", "8d", 0.0928, 0.511, 0.8821]], "relaxed_in": "r²SCAN", "starting_structure": "a calculated one from the Materials Project"}, "ground_state": {"method": "r²SCAN", "program": "dft", "energy_above_hull_meV_per_atom": 0, "magnetic_order": "none"}, "notes_on_the_results": {"notes": ["The bands have a gap of 2.62 eV, against a gap of 2.67 eV without spin–orbit coupling.", "The sums count the calculated bands' states within 1.2 eV of the band edges, with BoltzTraP2's limit on the Fermi function's argument (fd._FD_XMAX) set to 60. For the second set, our script finds the mean squared velocity at each energy in bins of 0.005 meV, on up to eight randomly shifted k-meshes.", "BoltzTraP2 interpolated the bands from 603 k-points that symmetry leaves distinct, and misses further points near the edges by about 1 meV. The crystal's lattice planes lie up to 14.4 Å apart, so each k-point near a band edge was put on a line of 16 across the zone, at right angles to those planes. As a check, the sums were repeated with lines of half as many, and with a Fourier series that is smoother from one line to the next, each time with other random shifts. That changes the given tables of Seebeck coefficients and conductivities by 4% or less, with a coefficient's size taken as at least 86 μV/K and at most 500.", "The values without an axis are for grains of all orientations side by side. It can conduct under 5% as well along a and along b as it does at best, so the coefficient there is of little use.", "The remaining notes are on the crystal's structure and ground state.", "Only estimates put some other structures of this formula higher, so one may still be lower. They rest partly on a stored DFT result in the DFT code's r²SCAN+rVV10, shifted by a fit to the scale of the DFT code's r²SCAN, and partly on a structure that a learned potential relaxed, and DFT didn't.", "Without spin–orbit coupling, a wide gap in r²SCAN of an oxide of Bi is typically within about 10% of the measured edge of absorption."]}, "run_times": {"this_property": ["r²SCAN+SOC single point with band energies, 7 runs (36 atoms, 18 k-points): from 49 s (bands at 18 k-points) to 7.9 min (bands at 123 k-points) on 16 vCPUs, summing to 26 min.", "BoltzTraP2, band interpolation and Boltzmann transport, 3 runs (36 atoms, 29 bands): from 33 s (315 irreducible k-points) to 48 s (603 irreducible k-points) on 4 vCPUs (AMD EPYC), summing to 2.1 min.", "Together these used 7.2 vCPU-hours."]}}